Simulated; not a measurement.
{"formula": "CdZnTe2", "space_group": "Cm", "property": "point defect", "of": {"defect": "Te vacancy", "site": ["Te", "2a", 0.3097, 0, 0.3185]}, "method": {"name": "DD-RSH-CAM supercell at one k-point, with the atoms held where r²SCAN+rVV10 left them after a search in PBEsol, and corrected for its size", "program": "VASP 6.6.1, with our DFT code for the band gap and the permittivities, and pydefect 0.10.1 for the correction", "known_error": "Seven anion vacancies' levels were 0.2 eV from measured ones on average."}, "notes": ["VASP then ran DD-RSH-CAM on four of the defect's structures and on the perfect cell, with the atoms held. Those are the states that were stable in r²SCAN or might become so, and the hybrid hasn't tested any other charge. The valence-band top is the perfect cell's highest level, moved by r²SCAN's step from its k-point to the true top, and the gap of 2.3 eV is DD-RSH-CAM's by our DFT code. These values leave out spin–orbit coupling, which narrows the ground state's gap by 0.25 eV. DD-RSH-CAM's share of exact exchange falls from 100% at short range to 13% at long range, which is the inverse of the crystal's electronic permittivity, and is half way between at 0.4 Å.", "Only the nearest neighbours are listed, so longer bonds may be left out.", "The remaining notes are on the crystal's structure and ground state.", "The gap in r²SCAN+rVV10 is typically 20 to 30% too narrow, by our tests.", "With spin–orbit coupling a gap in r²SCAN+rVV10 is usually too narrow, so it needn't be nearer the real one than the gap without."], "caution": "Some of these results are doubtful; see the notes after them.", "structure": {"cell": {"a": 16.469, "b": 4.433, "c": 7.714, "beta": 117.39}, "sites": [["Cd", "2a", 0, 0, 0], ["Cd", "2a", 0.2414, 0, 0.9093], ["Zn", "2a", 0.4921, 0, 0.4873], ["Zn", "2a", 0.7496, 0, 0.4172], ["Te", "2a", 0.0501, 0, 0.6985], ["Te", "2a", 0.3097, 0, 0.3185], ["Te", "2a", 0.5676, 0, 0.248], ["Te", "2a", 0.8088, 0, 0.7966]], "relaxed_in": "r²SCAN+rVV10", "starting_structure": "a calculated one from the Alexandria database"}, "values": {"host_band_gap_eV": 2.29, "stable_charges": [2, 0], "further_charges_may_be_stable": true, "transition_levels": [{"charges": "+2/0", "above_valence_band_eV": 1.01, "below_conduction_band_eV": 1.27}]}, "ground_state": {"method": "r²SCAN+rVV10", "program": "our DFT code", "energy_above_hull_meV_per_atom": 19, "magnetic_order": "none"}, "notes_on_the_results": {"notes": ["Charges from +2 to 0 were calculated, in a supercell of 48 atoms whose images lie 10.6 Å apart. There, at one mean-value k-point, away from Γ, VASP relaxed ten defect structures with PBEsol, and then, with r²SCAN+rVV10, the best at each charge that the defect held. A relaxation stops, often at its first step in the second functional, once it is predicted to gain under 4 meV more in the first or 8 meV in the second, and that gain is counted. One that runs out of steps may have up to 50 meV left. The size correction (after Kumagai and Oba) uses a static permittivity of 10.0 to 10.6 by axis. Of three sites it is on the one that is lowest at a charge of +2, by 0.04 and 0.07 eV in PBEsol. Its other charges were started only there, and on another site its levels may differ. Of the four sites that Te has, only three were calculated.", "As the Fermi level rises through the gap, the defect's charge seems to go from +2 to 0. (+2/0) lies 1.01 eV above the valence-band top and 1.27 eV below the conduction-band bottom. It takes more than one electron at once (negative U), and there the charge +1 lies 0.41 eV higher. No negative state was found to be stable in the gap.", "Counting from the valence-band top, the study from r²SCAN+rVV10's energies, in HSE06's gap of 1.8 eV, has (+2/0) at 0.72 eV. That puts (+2/0) 1.12 eV below HSE06's conduction-band bottom.", "At a charge of +2, its 3 nearest Zn (at first 2.67 Å away) move about 0.7 Å outwards, and its nearest Cd (at first 2.82 Å away) moves about 0.75 Å outwards. At a charge of 0, one Cd atom nearby moves 1.3 Å towards the site, and then has 1 Zn at 2.63 Å and 2 Te at 3.00 to 3.06 Å.", "No run was made at a negative charge, since the search stops where PBEsol shows no level of the defect's own for more electrons, so such a state isn't ruled out.", "The study in r²SCAN has these doubts, which the hybrid hasn't tested. A separate search, for the crystal's doping limits, found this defect lower, with a formation energy at the valence-band top of 2.88 eV at a charge of −1, 4.37 eV at −2 and 6.97 eV at −3, though perhaps on another site. So a stable charge or a level may be missing or wrong here.", "The remaining notes are on the crystal's structure and ground state.", "Another structure of this formula, one from the Materials Project in space group I-42d, lies 15 meV per atom below the crystal."]}, "run_times": {"this_property": ["Our DFT code, r²SCAN DFPT permittivity and Born charges with their ground state (8 atoms, 96 k-points, 450-point k-mesh for the density and further k-points of its own for the field's response): 2.1 min on 16 vCPUs (AMD EPYC).", "Our DFT code, RPA@r²SCAN dielectric matrix at one q-point with its ground state (8 atoms, 3 k-points, 1,043 empty bands, 150 eV screening cutoff): 31 s on 16 vCPUs (AMD EPYC).", "Our DFT code, DD-RSH-CAM single point (8 atoms, 72 k-points): 2.4 min on 16 vCPUs (AMD EPYC).", "Our DFT code, r²SCAN single point, 2 runs (8 atoms): 11 s (45 k-points) and 26 s (160 k-points) on 4 vCPUs (AMD EPYC).", "Our DFT code, r²SCAN single point with band energies, 2 runs (8 atoms, 45 k-points): 12 s (bands at 5 k-points) and 32 s (bands at 92 k-points) on 4 vCPUs (AMD EPYC).", "Our DFT code, HSE06 single point (8 atoms, 72 k-points): 2.5 min on 16 vCPUs (AMD EPYC).", "Our DFT code, r²SCAN single point with band energies (8 atoms, 80 k-points, bands at 4 k-points): 19 s on 4 vCPUs (AMD EPYC).", "Our DFT code, r²SCAN DFPT Γ-point phonons, permittivity and Born charges with their ground state (8 atoms, 96 k-points, 450-point k-mesh for the density and further k-points of its own for the field's response): 2.1 min on 16 vCPUs (AMD EPYC).", "pydefect, finite-size charge corrections, 19 runs: 2 to 4 s each on 4 vCPUs (AMD EPYC), summing to 56 s.", "Its runs, timed or not, include those on the perfect crystal, and the semilocal search for the defect's structures."]}}